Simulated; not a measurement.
{"formula": "LaYRu4", "space_group": "R3m", "property": "electric field gradients and quadrupole couplings", "method": {"name": "r²SCAN", "program": "dft", "known_error": "In our tests on 74 crystals, none a known magnet or with a U, 83 quadrupole couplings lay typically 10% from the measured ones, but small ones can be far off, and in four salts with nearly degenerate d orbitals Fe's Mössbauer splittings were mostly 1.6 to 3 times too large."}, "notes": ["The gradients are for atoms at rest. Vzz is the tensor's principal value of largest size. A coupling is the size of eQVzz/h, for the isotope's tabulated quadrupole moment Q (Stone, IAEA, INDC(NDS)-0833, 2021). A site's number counts its element's sites in the structure's order.", "The gradients are those of the magnetic state, whose order, uneven filling of the orbitals or slight distortion can give a site a gradient or an asymmetry that the structure's symmetry forbids. Where it makes a site's atoms differ, the largest is given. An NQR line leaves out the hyperfine field of that order, which would split it."], "caution": "Some of these results are doubtful; see the notes after them.", "structure": {"cell": {"a": 5.398, "c": 13.108}, "sites": [["La", "3a", 0, 0, 0], ["Y", "3a", 0, 0, 0.2511], ["Ru", "3a", 0, 0, 0.638], ["Ru", "9b", 0.1611, 0.8389, 0.4612]], "relaxed_in": "r²SCAN", "starting_structure": "a calculated one from the Alexandria database"}, "values": {"sites": {"La": {"Vzz_1e21_V_per_m2": -0.41, "asymmetry": 0.0, "Vzz_axis": "along c (towards a neighbouring Y)", "isotope": "139La", "quadrupole_coupling_size_MHz": 2.07, "highest_NQR_line_MHz": 0.443}, "Y": {"Vzz_1e21_V_per_m2": 0.22, "asymmetry": 0.0}, "Ru1": {"Vzz_1e21_V_per_m2": -4.14, "asymmetry": 0.0, "isotope": "101Ru", "quadrupole_coupling_size_MHz": 46.0, "highest_NQR_line_MHz": 13.8}, "Ru2": {"Vzz_1e21_V_per_m2": -2.52, "asymmetry": 0.08, "isotope": "101Ru", "quadrupole_coupling_size_MHz": 28.0, "highest_NQR_line_MHz": 8.39}}}, "ground_state": {"method": "r²SCAN", "program": "dft", "energy_above_hull_meV_per_atom": 77, "magnetic_order": "antiferromagnetic", "kind_of_order_is_decided_in_this_method": false}, "notes_on_the_results": {"notes": ["At Y, Ru1 and Ru2, a coarser mesh of k-points may change the gradient by up to a quarter, or by 0.04 × 10²¹ V/m² where it is small.", "The remaining notes are on the crystal's structure and ground state.", "The crystal's relaxation began in space group F-43m with 6 atoms in the primitive cell, and didn't keep that symmetry.", "The magnetic order is undecided, since the lowest states are too close to rank with confidence. DFT often gives a metal weak moments that the real one lacks, so this one's may not be real."]}, "run_times": {"this_property": ["r²SCAN single point with electric field gradients, 2 runs (12 atoms, spin-polarised): 42 s (500 k-points) and 53 s (864 k-points) on 16 vCPUs (AMD EPYC)."]}}